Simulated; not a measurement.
{"formula": "Sr2PdPt4Sn3", "space_group": "P-4m2", "property": "electric field gradients and quadrupole couplings", "method": {"name": "r²SCAN", "program": "our DFT code", "known_error": "These runs use's own PAW data, which differ from the ground state's."}, "notes": ["The gradients are for atoms at rest. Vzz is the tensor's principal value of largest size. A coupling is the size of eQVzz/h, for the isotope's tabulated quadrupole moment Q (Stone, IAEA, INDC(NDS)-0833, 2021). A site's number counts its element's sites in the structure's order.", "Spin–orbit coupling is left out, which can move the gradients at and beside Pt and Sn. In our tests it moved some heavy elements' by next to nothing, and Bi's in Bi₂Se₃ by over half."], "caution": "Some of these results are doubtful; see the notes after them.", "values": {"sites": {"Sr": {"Vzz_1e21_V_per_m2": 2.57, "asymmetry": 0.09, "isotope": "87Sr", "quadrupole_coupling_size_MHz": 18.9, "highest_NQR_line_MHz": 3.15}, "Pd": {"Vzz_1e21_V_per_m2": -2.21, "asymmetry": 0.0, "isotope": "105Pd", "quadrupole_coupling_size_MHz": 35.3, "highest_NQR_line_MHz": 10.6}, "Pt1": {"Vzz_1e21_V_per_m2": 1.24, "asymmetry": 0.0, "Vzz_axis": "along c"}, "Pt2": {"Vzz_1e21_V_per_m2": 1.54, "asymmetry": 0.0, "Vzz_axis": "along c"}, "Pt3": {"Vzz_1e21_V_per_m2": -9.25, "asymmetry": 0.02, "Vzz_axis": "along c (towards a neighbouring Sn)"}, "Sn1": {"Vzz_1e21_V_per_m2": -8.67, "asymmetry": 0.0}, "Sn2": {"Vzz_1e21_V_per_m2": -7.67, "asymmetry": 0.06}}}, "structure": {"cell": {"a": 4.405, "c": 11.43}, "sites": [["Sr", "2g", 0, 0.5, 0.239], ["Pd", "1a", 0, 0, 0], ["Pt", "1c", 0.5, 0.5, 0.5], ["Pt", "1d", 0, 0, 0.5], ["Pt", "2g", 0, 0.5, 0.8587], ["Sn", "1b", 0.5, 0.5, 0], ["Sn", "2g", 0, 0.5, 0.6304]], "relaxed_in": "r²SCAN", "starting_structure": "a calculated one from the Alexandria database"}, "ground_state": {"method": "r²SCAN", "program": "our DFT code", "energy_above_hull_meV_per_atom": 65, "magnetic_order": "none"}, "notes_on_the_results": {"notes": ["At Pt2, a coarser mesh of k-points changes the gradient by 11%.", "By Löwdin's projections in our DFT code, Pt1's d orbitals hold 9.09 electrons, and dxy + dx²−y² − (dxz + dyz)/2 − dz² is −0.03, with z along the axis of Vzz; Pt2's d orbitals hold 9.09 electrons, and dxy + dx²−y² − (dxz + dyz)/2 − dz² is −0.02, with z along the axis of Vzz; Pt3's d orbitals hold 9.13 electrons, and dxy + dx²−y² − (dxz + dyz)/2 − dz² is +0.08, with z along the axis of Vzz. These counts move charge from anions to cations, so they compare only between sites with like neighbours, and to about 0.03 electron. A positive imbalance makes Vzz more positive, but uneven p orbitals, which aren't counted, often outweigh it.", "The gradient at Pd, Pt1, Pt2 and Pt3 is what is left of large parts that cancel. In our repeats of gradients over 0.3 × 10²¹ V/m² that passed our other checks, our DFT code's and VASP's sizes differed by over a quarter at 3 of 36 sites of Pd.", "At Sr, Pd, Sn1 and Sn2, a coarser mesh of k-points may change the gradient by up to a quarter, or by 0.04 × 10²¹ V/m² where it is small.", "We haven't compared a gradient at Pt1, Pt2 and Pt3 with measurement, so the known error doesn't cover it."]}, "run_times": {"this_property": ["Our DFT code, r²SCAN single point with electric field gradients (10 atoms, 1,690 k-points): 2.9 min on 4 vCPUs (Intel Xeon).", "Our DFT code, r²SCAN single point with electric field gradients on a coarser k-mesh as a check (10 atoms, 800 k-points): 2.2 min on 4 vCPUs (Intel Xeon).", "Our DFT code, r²SCAN single point (10 atoms, 384 k-points): 62 s on 4 vCPUs (Intel Xeon).", "Together these used 25 vCPU-minutes."]}}